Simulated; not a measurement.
{"formula": "Ca5Pt3", "space_group": "I4/mcm", "property": "optical response and colour of a metal", "method": {"name": "r²SCAN", "program": "dft", "known_error": "In our tests on 21 metals, its reflectance near 633 nm missed the measured one by 4 percentage points in the median, but by 19 to 28 in copper, TiN and AuAl₂, and in an earlier test by 38 in VN."}, "notes": ["The spectrum is that of independent particles, without local fields or spin–orbit coupling. The free electrons' damping isn't calculated, but taken as 0.1 eV. The transitions between bands are smeared by 0.1 eV, and their lifetimes, which would smooth peaks and dips, are left out.", "A reflectance is a flat surface's at normal incidence, and the colour is that of its mirror reflection in daylight. They and ε are means over polarisations. The film is free-standing and has that mean ε, and the sunlight is AM1.5G. The sphere is far smaller than the wavelength, and a value for a range is a mean over photon energy.", "The lowest plasmon is taken as the first energy at which ε₁ rises through zero with an ε₂ under 2, or under 5 if that zero is sharp. The strongest peak of energy loss can lie far higher. Over 8 eV ε₁ often grazes zero, so the plasmon can be many eV wide, and another zero could have counted. Its energy hasn't been tested against measurement.", "The remaining notes are on the crystal's structure and ground state.", "A crystal with this formula and space group has been made, but this one began from another, predicted structure, and needn't have the same arrangement of atoms."], "structure": {"cell": {"a": 7.565, "c": 14.104}, "sites": [["Ca", "4c", 0, 0, 0], ["Ca", "16l", 0.1734, 0.6734, 0.1417], ["Pt", "4a", 0, 0, 0.25], ["Pt", "8h", 0.3738, 0.8738, 0]], "relaxed_in": "r²SCAN", "starting_structure": "a guess, made by putting other elements into another crystal's structure, and relaxing or resizing it with learned potentials"}, "values": {"unscreened_plasma_energy_of_free_electrons_eV": 2.48, "least_unscreened_plasma_energy_over_polarisations_eV": 2.39, "polarisation_of_plasmon_and_onset": "none, as they are those of the mean ε", "lowest_plasmon_eV": 9.97, "interband_onset_eV": null, "reflectance_percent": {"450 nm": 43, "550 nm": 50, "633 nm": 55, "650 nm": 56}, "permittivity_at_633_nm": {"ε1": -4.2, "ε2": 14}, "interband_ε2": {"0.5 eV": 56, "0.75 eV": 28, "1 eV": 30, "1.25 eV": 22, "1.5 eV": 16, "2 eV": 13, "3 eV": 6.8, "5 eV": 5.5}, "plasmonic_quality_−ε1/ε2_at_633_nm": 0.31, "colour_CIELAB": {"L*": 76, "a*": 3, "b*": 8, "C*": 8}, "sunlight_absorbed_by_an_opaque_piece_percent": 46, "daylight_through_a_10_nm_film_percent": 39, "width_of_hyperbolic_range_eV": 0.0, "absorption_of_a_small_sphere_in_water_um2_per_um3": {"400 to 700 nm": 27, "700 to 1350 nm": 7.3}, "mean_interband_ε2_from_800_to_2500_nm": 28}, "ground_state": {"method": "r²SCAN", "program": "dft", "energy_above_hull_meV_per_atom": 7, "magnetic_order": "none"}, "notes_on_the_results": {"notes": ["The free electrons' plasma energy is 2.48 eV (2.4 across c and 2.7 along c). The mean ε₁ first rises through zero at 0.90 eV, but with an ε₂ of 27 that is too damped to count as a plasmon. The lowest zero that is sharp, or has little loss, is the plasmon at 9.97 eV.", "The mean ε₂ of the transitions between bands is already over 1 at 0.3 eV, the lowest energy that is looked at, so no onset is given. A clear window, in which it stays under 1 just above the plasmon, is looked for only where the plasmon lies under 5 eV.", "The absorption of a small sphere of it in water has no strong, clear peak between 0.5 and 5 eV, but rises to 80 μm² per μm³ by 5 eV. The sphere's plasmon needs ε₁ near −3.5 and a small ε₂.", "From 2.33 eV to 2.73 eV, ε₁ is negative for one polarisation and positive for another, and that is the widest of several such stretches. But to count as hyperbolic it has to be larger in size than ε₂ in both, and no such range is 0.05 eV wide. Within that stretch it comes nearest at 2.44 eV, where ε is −2.9 + 9.7i across c and 1.4 + 7.4i along c."]}, "run_times": {"this_property": ["r²SCAN single point with independent-particle optics (16 atoms, 147 k-points, 297 bands, k·p interpolation between the k-points): 5.2 min on 4 vCPUs (Intel Xeon)."]}}